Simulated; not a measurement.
{"formula": "AgBSe2", "space_group": "C2/m", "property": "dielectric response", "method": {"name": "r²SCAN perturbation theory for the field, and r²SCAN+rVV10 finite displacements for the vibrations, at 0 K", "program": "dft", "known_error": "In our tests against measurements, in r²SCAN, electronic permittivities over 5, in transition metals' compounds, were typically 16% too high (12 crystals), and static ones under 20 in those compounds were 13% off (10, mostly measured at room temperature)."}, "notes": ["In our tests on crystals that have gaps under 1.5 eV and no Pb or Bi, the electronic permittivity was up to 40% off.", "The indices and the reflectance, at normal incidence, hold well below the gap and above the vibrations, and the polarisability is by Clausius and Mossotti's relation. A single permittivity is a mean over directions, and the single index and the reflectance follow from the mean electronic permittivity. The principal indices are listed lowest first, and the birefringence is their spread.", "Tensors have x along a and y in the plane of a and b, and a Born tensor is that of the atom at its site's listed position, with a row for each direction of the field. An element's sites are numbered in the structure's order.", "The listed frequencies are harmonic, at Γ and transverse, with each degenerate set given once. Stability away from Γ wasn't calculated.", "The remaining notes are on the crystal's structure and ground state.", "r²SCAN+rVV10 puts Cu's and Ag's filled d levels too high, so such a compound's gap is typically 0.6 to 1.1 eV too narrow, and can close."], "caution": "Some of these results are doubtful; see the notes after them.", "values": {"static_permittivity": 10.7, "electronic_permittivity": 5.63, "ionic_permittivity": 5.05, "refractive_index": 2.37, "principal_refractive_indices": [2.197, 2.384, 2.524], "birefringence": 0.327, "reflectance_below_the_gap": 0.166, "electronic_polarisability_Å3_per_formula_unit": 13.9, "static_permittivity_tensor": [[11.9, 0, 0.86], [0, 12.1, 0], [0.86, 0, 7.96]], "electronic_permittivity_tensor": [[6.06, 0, -0.62], [0, 5.69, 0], [-0.62, 0, 5.13]], "born_charges_e": [{"site": "Ag", "mean": 1.01, "tensor": [[0.78, 0.52, 0.13], [0.43, 1.11, 0.04], [-0.01, 0.13, 1.15]]}, {"site": "B", "mean": 1.2, "tensor": [[2.86, 0, -0.65], [0, 0.67, 0], [-0.92, 0, 0.07]]}, {"site": "Se1", "mean": -0.89, "tensor": [[-1.58, 0, 0.21], [0, -0.89, 0], [0.25, 0, -0.2]]}, {"site": "Se2", "mean": -1.32, "tensor": [[-2.07, 0, 0.31], [0, -0.89, 0], [0.67, 0, -1.01]]}], "infrared_active_frequencies_cm-1": [24, 28, 31, 48, 61, 91, 181, 211, 239, 357, 739, 771], "permittivity_that_each_adds": [1.81, 0.24, 1.36, 1.15, 0.03, 0.04, 0.07, 0.05, 0.01, 0.01, 0.02, 0.28], "other_optical_frequencies_cm-1": [32, 96, 106, 165, 191, 279, 345, 594, 858], "highest_polar_longitudinal_frequency_cm-1": 819}, "structure": {"cell": {"a": 11.867, "b": 8.044, "c": 4.133, "beta": 102.74}, "sites": [["Ag", "4e", 0.25, 0.25, 0], ["B", "4i", 0.0965, 0, 0.4394], ["Se", "4h", 0, 0.1937, 0.5], ["Se", "4i", 0.2532, 0, 0.3834]], "relaxed_in": "r²SCAN+rVV10", "starting_structure": "a calculated one from the Alexandria database"}, "ground_state": {"method": "r²SCAN+rVV10", "program": "dft", "energy_above_hull_meV_per_atom": 124, "magnetic_order": "none"}, "notes_on_the_results": {"notes": ["Light that passes straight through the layers has indices of 2.384 and 2.522, which differ by 0.138. The least direct gap is only 1.34 eV in r²SCAN+rVV10, whose gaps are usually too narrow, so the electronic permittivity and the figures that grow with it may be too large. In our tests r²SCAN's ε∞ was 7% above measurement in GaAs, but 29% in Cu₂O, whose band edge has d states.", "For a field straight across the layers the static permittivity is 9.74. Of the 5.05 that the ions add to the mean permittivity, 1.81 comes from the vibration at 24 cm⁻¹ (kinetic energy 88% Ag and 11% Se), 1.36 from that at 31 cm⁻¹ (56% Ag and 40% Se) and 1.15 from that at 48 cm⁻¹ (79% Ag and 20% Se). The polar vibrations' mean frequency, weighted by what each adds and taken over inverse squares, is 30 cm⁻¹.", "The lowest optical vibration's kinetic energy is 88% Ag and 11% Se, and the highest one's 95% B.", "The structure's symmetry forbids piezoelectricity.", "The remaining notes are on the crystal's structure and ground state.", "The crystal's relaxation began in space group P1 with 8 atoms in the primitive cell, and ended within 0.03 Å of the higher symmetry of space group C2/m.", "Another structure of this formula, one built by analogy with a form of CuBSe₂, in space group I-42d, lies 78 meV per atom below the crystal."]}, "run_times": {"this_property": ["r²SCAN+rVV10 finite-difference Γ-point phonons with their ground state, 2 runs (8 atoms): 4.4 min (128 k-points) and 19 min (504 k-points) on 16 vCPUs (Intel Xeon).", "r²SCAN DFPT permittivity and Born charges with their ground state (8 atoms, 128 k-points, further k-points of its own for the field's response): 71 s on 16 vCPUs (Intel Xeon).", "Together these used 6.5 vCPU-hours."]}}